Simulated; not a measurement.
{"material": "Si₀.₃₇₅Ge₀.₆₂₅/Ge on Si₀.₂₅Ge₀.₇₅(110)", "family": "junctions of silicon, germanium and tin", "design": {"substrate": "Si0.25Ge0.75", "face": "110", "first": "Si0.375Ge0.625", "second": "Ge"}, "junction": "Si₀.₃₇₅Ge₀.₆₂₅/Ge on Si₀.₂₅Ge₀.₇₅(110)", "substrate": "Si0.25Ge0.75", "face": "110", "method": "VASP. Each layer is strained to the substrate's lattice and relaxed in r²SCAN+rVV10. Its band edges are HSE06's, plus the shift that spin–orbit coupling gives the valence edge in r²SCAN. A superlattice of the two, relaxed in r²SCAN, lines them up. An alloy's conduction edge is the centre of its lowest unfolded valley. Its valence edge comes from the centre of its cell's three top levels, split again by the standard three-band formula, with its parents' calculated splitting under this strain and the cell's own strength of spin–orbit coupling.", "check_against_measurements": {"summary": "Against 19 measured junctions on (001), the barrier for holes missed by 0.10 eV on average, which passed narrowly. Most were measured by only one laboratory each, 17 have pure silicon as one side, and only three differ in tin, by up to 10%. The four barriers for electrons all join silicon to alloys with at most 35% germanium, so those in germanium-rich or tin alloys are unchecked, as are junctions of germanium with its tin alloys, the (110) face and the gaps.", "properties": {"barrier for holes": {"bar": "met", "least_change_taken_as_resolved": "0.2 eV"}, "barrier for electrons": {"bar": "missed, with only four measured junctions against the six needed, though those were 0.05 eV off on average", "least_change_taken_as_resolved": "0.2 eV"}}}, "limits": "The atoms are at rest and the interfaces abrupt. Each layer is taken as coherent and uniform, whether or not it could be grown so. This method's gaps are mostly too small, by up to about 0.3 eV in cubic III–V compounds, 0.5 in cubic II–VI ones and 0.9 in ZnO, so it can close a narrow gap that is really open. Against the centre of the top levels in cells of 256 atoms, in r²SCAN without spin–orbit coupling, an alloy's valence edge was mostly within 0.04 eV, but up to 0.12 too low in alloys of very unlike anions, whose highest, partly localised level lay up to 0.18 above it. The small cell also mixes the valleys, so the conduction edge can lie 0.3 eV above the cell's lowest level, and is then uncertain by about 0.1.", "definition": "A barrier is the step in energy that a carrier meets in passing from the first layer into the second, as the mean of the superlattice's two interfaces. For electrons it is the second layer's conduction edge less the first's, and for holes the first layer's valence edge less the second's.", "barriers_eV": {"HSE06": {"electrons": 0.031, "holes": -0.306}, "HSE06 with spin–orbit coupling": {"electrons": 0.031, "holes": -0.347}}, "alignment_as_calculated": "of type II, with electrons in the first layer and holes in the second, whose edges lie 0.61 eV apart, though its smaller barrier is near enough to zero for the method's error to change the type", "first_layer": {"material": "Si0.375Ge0.625", "cell": "one special quasirandom structure of 32 atoms", "unstrained_a_by_Vegards_law_A": 5.568, "mean_strain_in_plane_percent": 0.5, "strain_along_growth_axis_percent": -0.41, "mean_tensile_stress_in_plane_GPa": 1.2, "mean_bond_lengths_A": {"Ge–Ge": 2.446, "Si–Ge": 2.404, "Si–Si": 2.373}, "band_gap_eV": {"HSE06": 1.013, "HSE06 with spin–orbit coupling": 0.962}, "HSE06_valleys_above_conduction_edge_eV": {"Δ": [0.0, 0.0, 0.0], "X": [0.12, 0.12, 0.07], "L": [0.17, 0.14, 0.27, 0.28], "Γ": [0.96]}, "splitting_of_top_two_valence_bands_from_its_parents_under_this_strain_eV": 0.044, "small_cells_own_highest_level_above_the_valence_edge_eV": 0.012, "structure_before_relaxing": {"cell_A": [[7.914, 0.0, 0.0], [0.0, 11.192, 0.0], [0.0, 0.0, 7.851]], "symbols": ["Si", "Ge", "Ge", "Ge", "Si", "Si", "Si", "Ge", "Ge", "Ge", "Si", "Ge", "Ge", "Ge", "Ge", "Si", "Si", "Ge", "Si", "Ge", "Si", "Ge", "Ge", "Si", "Ge", "Ge", "Ge", "Ge", "Ge", "Si", "Ge", "Si"], "positions_A": [[0.0, 0.0, 0.981], [0.0, 1.399, 2.944], [1.978, 2.798, 2.944], [1.978, 4.197, 0.981], [0.0, 0.0, 4.907], [0.0, 1.399, 6.869], [1.978, 2.798, 6.869], [1.978, 4.197, 4.907], [0.0, 5.596, 0.981], [0.0, 6.995, 2.944], [1.978, 8.394, 2.944], [1.978, 9.793, 0.981], [0.0, 5.596, 4.907], [0.0, 6.995, 6.869], [1.978, 8.394, 6.869], [1.978, 9.793, 4.907], [3.957, 0.0, 0.981], [3.957, 1.399, 2.944], [5.935, 2.798, 2.944], [5.935, 4.197, 0.981], [3.957, 0.0, 4.907], [3.957, 1.399, 6.869], [5.935, 2.798, 6.869], [5.935, 4.197, 4.907], [3.957, 5.596, 0.981], [3.957, 6.995, 2.944], [5.935, 8.394, 2.944], [5.935, 9.793, 0.981], [3.957, 5.596, 4.907], [3.957, 6.995, 6.869], [5.935, 8.394, 6.869], [5.935, 9.793, 4.907]]}, "structure_after_relaxing": {"cell_A": [[7.914, 0.0, 0.0], [0.0, 11.192, 0.0], [0.0, 0.0, 7.842]], "symbols": ["Si", "Ge", "Ge", "Ge", "Si", "Si", "Si", "Ge", "Ge", "Ge", "Si", "Ge", "Ge", "Ge", "Ge", "Si", "Si", "Ge", "Si", "Ge", "Si", "Ge", "Ge", "Si", "Ge", "Ge", "Ge", "Ge", "Ge", "Si", "Ge", "Si"], "positions_A": [[0.001, 0.024, 0.955], [-0.03, 1.375, 2.952], [1.983, 2.77, 2.944], [1.978, 4.167, 0.945], [0.004, -0.023, 4.927], [0.025, 1.369, 6.851], [1.953, 2.744, 6.857], [1.979, 4.166, 4.935], [0.003, 5.6, 0.985], [0.028, 7.034, 2.954], [1.976, 8.437, 2.971], [1.979, 9.824, 1.003], [-0.024, 5.563, 4.896], [-0.009, 7.009, 6.849], [2.005, 8.406, 6.831], [1.98, 9.822, 4.881], [3.958, 0.009, 0.984], [3.988, 1.374, 2.952], [5.931, 2.792, 2.969], [5.934, 4.174, 1.003], [3.954, -0.038, 4.898], [3.93, 1.368, 6.851], [5.961, 2.765, 6.833], [5.934, 4.171, 4.88], [3.953, 5.616, 0.954], [3.931, 7.034, 2.953], [5.94, 8.444, 2.967], [5.936, 9.847, 0.967], [3.981, 5.581, 4.927], [3.964, 7.008, 6.85], [5.907, 8.413, 6.835], [5.935, 9.844, 4.914]]}}, "second_layer": {"material": "Ge", "cell": "four atoms", "unstrained_a_by_Vegards_law_A": 5.65, "mean_strain_in_plane_percent": -0.96, "strain_along_growth_axis_percent": 0.44, "mean_tensile_stress_in_plane_GPa": -1.8, "mean_bond_lengths_A": {"Ge–Ge": 2.435}, "band_gap_eV": {"HSE06": 0.739, "HSE06 with spin–orbit coupling": 0.646}, "HSE06_valleys_above_conduction_edge_eV": {"L": [0.16, 0.16, -0.0, -0.0], "Δ": [0.27, 0.27, 0.18], "Γ": [0.26], "X": [0.47, 0.47, 0.29]}, "r2SCAN_splitting_of_top_two_valence_bands_eV": 0.071, "structure_before_relaxing": {"cell_A": [[3.957, 0.0, 0.0], [0.0, 5.596, 0.0], [0.0, 0.0, 4.018]], "symbols": ["Ge", "Ge", "Ge", "Ge"], "positions_A": [[0.0, 0.0, 1.005], [0.0, 1.399, 3.014], [1.978, 2.798, 3.014], [1.978, 4.197, 1.005]]}, "structure_after_relaxing": {"cell_A": [[3.957, 0.0, 0.0], [0.0, 5.596, 0.0], [0.0, 0.0, 4.013]], "symbols": ["Ge", "Ge", "Ge", "Ge"], "positions_A": [[0.0, 0.005, 1.003], [-0.0, 1.394, 3.01], [1.978, 2.803, 3.01], [1.978, 4.192, 1.003]]}}, "superlattice_before_relaxing": {"cell_A": [[7.914, 0.0, 0.0], [0.0, 11.192, 0.0], [0.0, 0.0, 31.736]], "symbols": ["Si", "Ge", "Ge", "Ge", "Si", "Si", "Si", "Ge", "Ge", "Ge", "Si", "Ge", "Ge", "Ge", "Ge", "Si", "Si", "Ge", "Si", "Ge", "Si", "Ge", "Ge", "Si", "Ge", "Ge", "Ge", "Ge", "Ge", "Si", "Ge", "Si", "Si", "Ge", "Ge", "Ge", "Si", "Si", "Si", "Ge", "Ge", "Ge", "Si", "Ge", "Ge", "Ge", "Ge", "Si", "Si", "Ge", "Si", "Ge", "Si", "Ge", "Ge", "Si", "Ge", "Ge", "Ge", "Ge", "Ge", "Si", "Ge", "Si", "Ge", "Ge", "Ge", "Ge", "Ge", "Ge", "Ge", "Ge", "Ge", "Ge", "Ge", "Ge", "Ge", "Ge", "Ge", "Ge", "Ge", "Ge", "Ge", "Ge", "Ge", "Ge", "Ge", "Ge", "Ge", "Ge", "Ge", "Ge", "Ge", "Ge", "Ge", "Ge", "Ge", "Ge", "Ge", "Ge", "Ge", "Ge", "Ge", "Ge", "Ge", "Ge", "Ge", "Ge", "Ge", "Ge", "Ge", "Ge", "Ge", "Ge", "Ge", "Ge", "Ge", "Ge", "Ge", "Ge", "Ge", "Ge", "Ge", "Ge", "Ge", "Ge", "Ge", "Ge"], "positions_A": [[0.001, 0.024, 0.955], [7.884, 1.375, 2.952], [1.983, 2.77, 2.944], [1.978, 4.167, 0.945], [0.004, 11.169, 4.927], [0.025, 1.369, 6.851], [1.953, 2.744, 6.857], [1.979, 4.166, 4.935], [0.003, 5.6, 0.985], [0.028, 7.034, 2.954], [1.976, 8.437, 2.971], [1.979, 9.824, 1.003], [7.89, 5.563, 4.896], [7.905, 7.009, 6.849], [2.005, 8.406, 6.831], [1.98, 9.822, 4.881], [3.958, 0.009, 0.984], [3.988, 1.374, 2.952], [5.931, 2.792, 2.969], [5.934, 4.174, 1.003], [3.954, 11.154, 4.898], [3.93, 1.368, 6.851], [5.961, 2.765, 6.833], [5.934, 4.171, 4.88], [3.953, 5.616, 0.954], [3.931, 7.034, 2.953], [5.94, 8.444, 2.967], [5.936, 9.847, 0.967], [3.981, 5.581, 4.927], [3.964, 7.008, 6.85], [5.907, 8.413, 6.835], [5.935, 9.844, 4.914], [0.001, 0.024, 8.798], [7.884, 1.375, 10.794], [1.983, 2.77, 10.786], [1.978, 4.167, 8.787], [0.004, 11.169, 12.769], [0.025, 1.369, 14.693], [1.953, 2.744, 14.699], [1.979, 4.166, 12.777], [0.003, 5.6, 8.827], [0.028, 7.034, 10.796], [1.976, 8.437, 10.813], [1.979, 9.824, 8.845], [7.89, 5.563, 12.738], [7.905, 7.009, 14.692], [2.005, 8.406, 14.673], [1.98, 9.822, 12.723], [3.958, 0.009, 8.826], [3.988, 1.374, 10.795], [5.931, 2.792, 10.812], [5.934, 4.174, 8.846], [3.954, 11.154, 12.741], [3.93, 1.368, 14.694], [5.961, 2.765, 14.675], [5.934, 4.171, 12.723], [3.953, 5.616, 8.797], [3.931, 7.034, 10.796], [5.94, 8.444, 10.809], [5.936, 9.847, 8.809], [3.981, 5.581, 12.77], [3.964, 7.008, 14.692], [5.907, 8.413, 14.677], [5.935, 9.844, 12.756], [0.0, 0.005, 16.688], [0.0, 1.394, 18.694], [1.978, 2.803, 18.694], [1.978, 4.192, 16.688], [0.0, 0.005, 20.7], [0.0, 1.394, 22.707], [1.978, 2.803, 22.707], [1.978, 4.192, 20.7], [0.0, 0.005, 24.713], [0.0, 1.394, 26.72], [1.978, 2.803, 26.72], [1.978, 4.192, 24.713], [0.0, 0.005, 28.726], [0.0, 1.394, 30.732], [1.978, 2.803, 30.732], [1.978, 4.192, 28.726], [0.0, 5.601, 16.688], [0.0, 6.99, 18.694], [1.978, 8.399, 18.694], [1.978, 9.788, 16.688], [0.0, 5.601, 20.7], [0.0, 6.99, 22.707], [1.978, 8.399, 22.707], [1.978, 9.788, 20.7], [0.0, 5.601, 24.713], [0.0, 6.99, 26.72], [1.978, 8.399, 26.72], [1.978, 9.788, 24.713], [0.0, 5.601, 28.726], [0.0, 6.99, 30.732], [1.978, 8.399, 30.732], [1.978, 9.788, 28.726], [3.957, 0.005, 16.688], [3.957, 1.394, 18.694], [5.935, 2.803, 18.694], [5.935, 4.192, 16.688], [3.957, 0.005, 20.7], [3.957, 1.394, 22.707], [5.935, 2.803, 22.707], [5.935, 4.192, 20.7], [3.957, 0.005, 24.713], [3.957, 1.394, 26.72], [5.935, 2.803, 26.72], [5.935, 4.192, 24.713], [3.957, 0.005, 28.726], [3.957, 1.394, 30.732], [5.935, 2.803, 30.732], [5.935, 4.192, 28.726], [3.957, 5.601, 16.688], [3.957, 6.99, 18.694], [5.935, 8.399, 18.694], [5.935, 9.788, 16.688], [3.957, 5.601, 20.7], [3.957, 6.99, 22.707], [5.935, 8.399, 22.707], [5.935, 9.788, 20.7], [3.957, 5.601, 24.713], [3.957, 6.99, 26.72], [5.935, 8.399, 26.72], [5.935, 9.788, 24.713], [3.957, 5.601, 28.726], [3.957, 6.99, 30.732], [5.935, 8.399, 30.732], [5.935, 9.788, 28.726]]}, "superlattice_after_relaxing": {"cell_A": [[7.914, 0.0, 0.0], [0.0, 11.192, 0.0], [0.0, 0.0, 31.736]], "symbols": ["Si", "Ge", "Ge", "Ge", "Si", "Si", "Si", "Ge", "Ge", "Ge", "Si", "Ge", "Ge", "Ge", "Ge", "Si", "Si", "Ge", "Si", "Ge", "Si", "Ge", "Ge", "Si", "Ge", "Ge", "Ge", "Ge", "Ge", "Si", "Ge", "Si", "Si", "Ge", "Ge", "Ge", "Si", "Si", "Si", "Ge", "Ge", "Ge", "Si", "Ge", "Ge", "Ge", "Ge", "Si", "Si", "Ge", "Si", "Ge", "Si", "Ge", "Ge", "Si", "Ge", "Ge", "Ge", "Ge", "Ge", "Si", "Ge", "Si", "Ge", "Ge", "Ge", "Ge", "Ge", "Ge", "Ge", "Ge", "Ge", "Ge", "Ge", "Ge", "Ge", "Ge", "Ge", "Ge", "Ge", "Ge", "Ge", "Ge", "Ge", "Ge", "Ge", "Ge", "Ge", "Ge", "Ge", "Ge", "Ge", "Ge", "Ge", "Ge", "Ge", "Ge", "Ge", "Ge", "Ge", "Ge", "Ge", "Ge", "Ge", "Ge", "Ge", "Ge", "Ge", "Ge", "Ge", "Ge", "Ge", "Ge", "Ge", "Ge", "Ge", "Ge", "Ge", "Ge", "Ge", "Ge", "Ge", "Ge", "Ge", "Ge", "Ge", "Ge"], "positions_A": [[-0.002, 0.009, 0.996], [7.881, 1.372, 2.975], [1.981, 2.763, 2.956], [1.979, 4.196, 0.986], [0.005, 11.169, 4.945], [0.026, 1.371, 6.861], [1.952, 2.745, 6.867], [1.979, 4.165, 4.944], [-0.001, 5.61, 0.986], [0.026, 7.045, 2.956], [1.977, 8.442, 2.984], [1.979, 9.829, 1.018], [7.89, 5.563, 4.895], [7.905, 7.01, 6.851], [2.006, 8.406, 6.836], [1.979, 9.826, 4.891], [3.96, 0.007, 0.983], [3.991, 1.37, 2.955], [5.933, 2.788, 2.985], [5.935, 4.181, 1.032], [3.953, 11.156, 4.904], [3.929, 1.371, 6.854], [5.962, 2.766, 6.839], [5.934, 4.171, 4.889], [3.958, 5.611, 0.998], [3.932, 7.045, 2.976], [5.938, 8.451, 2.978], [5.936, 9.841, 0.968], [3.981, 5.58, 4.94], [3.964, 7.008, 6.859], [5.906, 8.414, 6.84], [5.935, 9.85, 4.923], [0.001, 0.024, 8.801], [7.882, 1.374, 10.794], [1.983, 2.768, 10.796], [1.978, 4.167, 8.798], [0.004, 11.167, 12.764], [0.024, 1.385, 14.664], [1.952, 2.749, 14.704], [1.978, 4.171, 12.783], [0.003, 5.602, 8.833], [0.029, 7.04, 10.802], [1.976, 8.442, 10.814], [1.979, 9.827, 8.847], [7.889, 5.564, 12.743], [7.905, 7.003, 14.705], [2.007, 8.392, 14.658], [1.979, 9.824, 12.722], [3.957, 0.01, 8.826], [3.989, 1.372, 10.794], [5.932, 2.791, 10.81], [5.934, 4.175, 8.85], [3.954, 11.152, 12.738], [3.931, 1.386, 14.67], [5.963, 2.771, 14.655], [5.934, 4.176, 12.711], [3.953, 5.618, 8.806], [3.929, 7.039, 10.803], [5.939, 8.448, 10.818], [5.936, 9.85, 8.815], [3.982, 5.581, 12.772], [3.963, 7.001, 14.697], [5.905, 8.404, 14.687], [5.935, 9.844, 12.768], [0.004, 0.022, 16.644], [0.002, 1.394, 18.67], [1.979, 2.809, 18.682], [1.978, 4.16, 16.647], [-0.001, 0.004, 20.681], [-0.0, 1.389, 22.696], [1.979, 2.8, 22.697], [1.978, 4.192, 20.692], [-0.0, 0.005, 24.71], [0.0, 1.394, 26.721], [1.979, 2.805, 26.712], [1.978, 4.189, 24.704], [-0.0, 0.008, 28.733], [0.002, 1.376, 30.762], [1.979, 2.796, 30.726], [1.979, 4.187, 28.721], [0.004, 5.591, 16.688], [0.002, 6.979, 18.693], [1.977, 8.396, 18.681], [1.979, 9.784, 16.673], [-0.0, 5.6, 20.702], [-0.0, 6.99, 22.704], [1.978, 8.4, 22.701], [1.979, 9.785, 20.69], [0.0, 5.6, 24.707], [-0.0, 6.985, 26.714], [1.978, 8.397, 26.72], [1.979, 9.786, 24.712], [0.001, 5.6, 28.721], [-0.001, 6.996, 30.72], [1.978, 8.414, 30.746], [1.979, 9.788, 28.727], [3.954, 0.008, 16.689], [3.955, 1.396, 18.692], [5.934, 2.806, 18.678], [5.934, 4.183, 16.659], [3.958, 0.003, 20.695], [3.957, 1.39, 22.704], [5.935, 2.801, 22.7], [5.936, 4.189, 20.692], [3.957, 0.005, 24.714], [3.957, 1.395, 26.722], [5.935, 2.805, 26.723], [5.936, 4.189, 24.71], [3.957, 0.007, 28.729], [3.955, 1.376, 30.755], [5.935, 2.796, 30.752], [5.936, 4.186, 28.739], [3.951, 5.606, 16.642], [3.955, 6.978, 18.67], [5.937, 8.394, 18.683], [5.936, 9.796, 16.687], [3.957, 5.601, 20.688], [3.957, 6.989, 22.696], [5.936, 8.4, 22.7], [5.935, 9.782, 20.691], [3.957, 5.6, 24.704], [3.958, 6.985, 26.714], [5.936, 8.397, 26.711], [5.935, 9.787, 24.707], [3.957, 5.601, 28.725], [3.958, 6.998, 30.727], [5.937, 8.411, 30.722], [5.936, 9.788, 28.713]]}, "run_times": ["r²SCAN+rVV10 relaxation of a strained layer in VASP, 2 runs (4 to 32 atoms): 127 to 1,151 s each on 16 vCPUs (AMD EPYC, Intel Xeon).", "r²SCAN and HSE06 levels of a strained layer in VASP, 2 runs (4 to 32 atoms): 254 to 1,965 s each on 16 vCPUs (AMD EPYC).", "r²SCAN levels of a strained layer, without and with spin–orbit coupling, in VASP, 2 runs (4 to 32 atoms): 65 to 1,006 s each on 16 vCPUs (AMD EPYC, Intel Xeon).", "r²SCAN relaxation of the superlattice in VASP (128 atoms): 1,772 s on 60 vCPUs (Intel Xeon)."]}